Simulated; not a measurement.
{"formula": "Ca3(AsO4)2", "space_group": "R-3m", "property": "Raman spectrum", "method": {"name": "harmonic modes at Γ, from force constants, Born charges and Raman tensors by perturbation theory in r²SCAN, with Placzek's formula for a powder's areas at 532 nm and 300 K, off resonance", "program": "The DFT code, with our own scripts for the modes, their symmetries and their areas", "known_error": "In our tests on 40 insulators, half of 110 measured Raman lines were met within 1.4%, and nine in ten within 7%; none of those crystals had an imaginary mode at Γ."}, "notes": ["Strongest means of largest area. Widths aren't calculated, and a narrow line may stand taller.", "Only a few kinds of bond are examined in naming a mode's motion, so it may also stretch others.", "Wavevectors q are in the reciprocal axes of the conventional cell.", "The remaining notes are on the crystal's structure and ground state.", "The gap in r²SCAN is typically 20 to 30% too narrow, by our tests."], "caution": "Some of these results are doubtful; see the notes after them.", "values": {"lines_allowed_by_symmetry": 11, "strongest_line_cm-1": null, "strongest_line_percent_of_area": null, "strongest_line_efficiency_1e-9_per_cm_per_sr": null, "total_efficiency_1e-9_per_cm_per_sr": null, "lines": [{"frequency_cm-1": 106, "symmetry": "Eg", "area_percent_of_strongest": null, "kinetic_energy_and_motion": "Ca 40%, O 34%, As 26%"}, {"frequency_cm-1": 152, "symmetry": "Eg", "area_percent_of_strongest": null, "kinetic_energy_and_motion": "O 64%, As 21%"}, {"frequency_cm-1": 165, "symmetry": "A1g", "area_percent_of_strongest": null, "kinetic_energy_and_motion": "As 48%, Ca 33%, O 19%; shifts AsO₄ groups"}, {"frequency_cm-1": 199, "symmetry": "Eg", "area_percent_of_strongest": null, "kinetic_energy_and_motion": "O 53%, Ca 37%"}, {"frequency_cm-1": 280, "symmetry": "A1g", "area_percent_of_strongest": null, "kinetic_energy_and_motion": "Ca 65%, As 20%, O 15%"}, {"frequency_cm-1": 316, "symmetry": "Eg", "area_percent_of_strongest": null, "kinetic_energy_and_motion": "O 91%; bends AsO₄ groups"}, {"frequency_cm-1": 402, "symmetry": "Eg", "area_percent_of_strongest": null, "kinetic_energy_and_motion": "O 77%, As 22%; bends AsO₄ groups"}, {"frequency_cm-1": 504, "symmetry": "A1g", "area_percent_of_strongest": null, "kinetic_energy_and_motion": "O 85%; bends AsO₄ groups"}, {"frequency_cm-1": 807, "symmetry": "Eg", "area_percent_of_strongest": null, "kinetic_energy_and_motion": "O 81%, As 19%; stretches As–O antisymmetrically"}, {"frequency_cm-1": 856, "symmetry": "A1g", "area_percent_of_strongest": null, "kinetic_energy_and_motion": "O 91%; stretches As–O"}, {"frequency_cm-1": 894, "symmetry": "A1g", "area_percent_of_strongest": null, "kinetic_energy_and_motion": "O 90%; stretches As–O"}], "optical_modes_by_where_symmetry_allows_them": {"Raman": "5A1g + 6Eg", "infrared": "5A2u + 6Eu", "neither Raman nor infrared": "A1u + A2g"}, "mean_electronic_permittivity": 3.23}, "structure": {"cell": {"a": 5.479, "c": 18.813}, "sites": [["Ca", "3a", 0, 0, 0], ["Ca", "6c", 0, 0, 0.1986], ["As", "6c", 0, 0, 0.4044], ["O", "6c", 0, 0, 0.3158], ["O", "18h", 0.1649, 0.8351, 0.1003]], "relaxed_in": "r²SCAN", "starting_structure": "a guess, made by putting other elements into another crystal's structure, and relaxing or resizing it with learned potentials"}, "ground_state": {"method": "r²SCAN", "program": "dft", "energy_above_hull_meV_per_atom": 24, "magnetic_order": "none"}, "notes_on_the_results": {"notes": ["By the unsettled areas, the line of largest area, at 856 cm⁻¹ and of symmetry A1g, has an efficiency of 122 × 10⁻⁹ per cm and steradian, and 29% of the area of all the lines. Together, they have 417 × 10⁻⁹ per cm and steradian.", "The line at 894 cm⁻¹ is 67% as strong as the strongest, so the calculation's error could make them change places.", "No strongest line or area counts as a value, since the structure is unstable as calculated.", "In the vibration at 856 cm⁻¹, with the largest move of an atom taken as 0.1 Å, the first-order changes of length include −0.05 to +0.11 Å for As–O (1.67 to 1.69 Å long, and changing most at 1.69) and −0.09 to +0.03 Å for Ca–O (2.21 to 2.45 Å long, and changing most at 2.42).", "For the three strongest lines by the unsettled areas, the sites with at least 15% of the kinetic energy are: O2 (89%) in the A1g line at 856 cm⁻¹; O1 (85%) in the A1g line at 894 cm⁻¹; O2 (86%) in the Eg line at 316 cm⁻¹. An element's sites are numbered in the structure's order.", "An imaginary frequency means that in r²SCAN the crystal would distort along that vibration. Moving the atoms along the vibration at 108i cm⁻¹ would lower the space group to R-3.", "The polar mode at 34 cm⁻¹ is so soft that a small error in the forces would move it far.", "An imaginary mode, A2g at 108i cm⁻¹, isn't Raman-active, and so isn't among the lines.", "Its harmonic spectrum, by frozen waves, has a mode of 111i cm⁻¹ at q = (0, 0, 3/2), so the crystal may distort at 0 K, and all of this is for the undistorted structure.", "The remaining notes are on the crystal's structure and ground state.", "The crystal lies 24 meV per atom above another structure of this formula, one from the Materials Project in space group R3."]}, "run_times": {"this_property": ["r²SCAN DFPT Γ-point phonons, permittivity and Born charges with their ground state (13 atoms, 108 k-points, further k-points of its own for the field's response): 28 s on 16 vCPUs (Intel Xeon).", "r²SCAN DFPT Raman tensors and χ⁽²⁾ with their ground state (13 atoms, 3×3×3 k-mesh, 4×4×4 k-mesh for the density and further k-points of its own for the field's response): 57 s on 16 vCPUs (Intel Xeon).", "Together these used 23 vCPU-minutes."]}}